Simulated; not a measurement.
{"formula": "Ni2AgAl3", "space_group": "P4/mmm", "property": "relaxed structure and formation energy", "method": {"name": "r²SCAN", "program": "dft", "known_error": "On alloys and other crystals with few anions or none in our tests, it missed measured formation enthalpies by 0.05 eV per atom and volumes by 1.5% on average. Its competing phases and elements may have used any of our builds. Put on one zero, their energies agreed within 0.13 meV per atom in nine of ten, but about one magnetic run in fifty ended in another state."}, "notes": ["A learned potential took the relaxation's first steps, and DFT finished it. No distortion of lower symmetry was looked for, except any that an order of spins or orbitals brings, so the crystal may be unstable against one.", "The hull is built from a list of measured and predicted phases of these elements, in the same method. Most of those were relaxed by a learned potential and then loosely by DFT, which in a few left the potential's cell as it was.", "In our tests the cohesive energies of 22 transition metals missed by 0.4 eV per atom on average, and a compound carries its elements' errors in proportion.", "The states at the Fermi level are averaged over about 0.1 eV.", "A label such as Al1 counts that element's sites, in the structure's order.", "The formation energy is relative to ferromagnetic fcc Ni, fcc Ag and fcc Al.", "Our list of phases has no other structure of this formula, so none was compared."], "structure": {"cell": {"a": 2.875, "c": 9.582}, "sites": [["Ni", "2g", 0, 0, 0.3491], ["Ag", "1a", 0, 0, 0], ["Al", "1d", 0.5, 0.5, 0.5], ["Al", "2h", 0.5, 0.5, 0.2042]], "relaxed_in": "r²SCAN", "before_relaxation": {"source": "a calculated one from the Alexandria database", "space_group": "P4/mmm", "cell": {"a": 2.92, "c": 9.555}, "sites": [["Ni", "2g", 0, 0, 0.3481], ["Ag", "1a", 0, 0, 0], ["Al", "1d", 0.5, 0.5, 0.5], ["Al", "2h", 0.5, 0.5, 0.2039]]}}, "values": {"formation_energy_eV_per_atom": -0.461, "energy_above_hull_meV_per_atom": 73, "cohesive_energy_eV_per_atom": 4.29, "band_gap_eV": 0.0, "states_at_fermi_level_per_eV_per_atom": 0.3, "unenhanced_sommerfeld_coefficient_mJ_per_K2_per_mol_of_atoms": 0.72, "density_g_per_cm3": 6.42, "volume_Å3_per_atom": 13.2, "magnetic_order": "none", "dimensions_of_bonding": 3, "is_polar": false, "nearest_neighbours_Å": {"Ni–Al": 2.46, "Ag–Al": 2.82}, "neighbours": {"Ni": "8 Al (4 at 2.46 and 4 at 2.49 Å) and 5 Ni (4 at 2.87 and 1 at 2.89 Å)", "Ag": "8 Al at 2.82 Å and 4 Ag at 2.87 Å [cuboctahedron]", "Al1": "8 Ni at 2.49 Å and 6 Al (2 at 2.83 and 4 at 2.87 Å)", "Al2": "4 Ni at 2.46 Å, 4 Ag at 2.82 Å and 5 Al (1 at 2.83 and 4 at 2.87 Å)"}, "shortest_distances_of_other_pairs_Å": {"Ni–Ag": 3.35}, "lowest_mixture_of_other_formulas": [{"formula": "Ni2Al3", "space_group": "P-3m1", "share_of_atoms": 0.833, "formation_energy_eV_per_atom": -0.64, "structure_is_from": "the Materials Project"}, {"formula": "Ag", "share_of_atoms": 0.167}], "energy_above_that_mixture_meV_per_atom": 73}, "notes_on_the_results": {"notes": ["No lower state came from starting with parallel spins."]}, "run_times": {"relaxation_and_ground_state": ["The learned potential PET-OMat, first guess at the structure, which DFT may not use (6 atoms): 10 s on 4 vCPUs (AMD EPYC).", "r²SCAN single point, 5 runs (6 atoms): from 6 s (128 k-points, spin-polarised) to 11 s (1,152 k-points) on 4 vCPUs (AMD EPYC), summing to 38 s.", "r²SCAN relaxation (6 atoms, 486 k-points, 6 steps): 11 s on 4 vCPUs (AMD EPYC).", "r²SCAN single point with band energies (6 atoms, 588 k-points, bands at 256 k-points): 12 s on 4 vCPUs (AMD EPYC).", "Together these used 4.7 vCPU-minutes."]}}